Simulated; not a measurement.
{"formula": "HgCo(SCN)4", "space_group": "I-4", "property": "lattice thermal conductivity", "of": {"temperature_K": 600}, "method": {"name": "the phonons' Boltzmann equation with three-phonon, four-phonon and isotope scattering but none by spins, and wave-like tunnelling between branches, on forces from r²SCAN", "program": "The DFT code, phono3py 4.13 and FourPhonon 1.3, with our own scripts for the force constants", "known_error": "In our tests near 300 K, some in PBEsol, crystals that were too anharmonic for this method or had imaginary modes came out at 0.3 to 4 times the measured value."}, "notes": ["The crystal is taken as perfectly ordered, and any mixing of its elements on one kind of site, as in a solid solution, would usually lower the conductivity, and greatly if their masses differ widely.", "The forces are those of the ferromagnetic state that was calculated, at 0 K. Heat that the spins carry is left out, and so is their scattering of phonons. That scattering would lower the lattice's part, above all where the spins are disordered. In our test at 300 K, MnF₂, MnO and MnTe, and NiO and Fe₂O₃ with a U, came out at 0.7 to 1.4 times their measured conductivities, but Cr₂O₃ at 3.4 times.", "Wavevectors q are in the reciprocal axes of the conventional cell.", "The values leave out spin–orbit coupling.", "The remaining notes are on the crystal's structure and ground state.", "r²SCAN can choose the wrong magnetic order, or give one to a crystal that really has none."], "caution": "Some of these results are doubtful; see the notes after them.", "structure": {"cell": {"a": 11.1, "c": 4.589}, "sites": [["Hg", "2a", 0, 0, 0], ["Co", "2c", 0, 0.5, 0.25], ["C", "8g", 0.0742, 0.2777, 0.8883], ["N", "8g", 0.0451, 0.3632, 0.0183], ["S", "8g", 0.1179, 0.16, 0.7018]], "relaxed_in": "r²SCAN", "starting_structure": "a calculated one from the Materials Project"}, "values": {"conductivity_W_per_m_K": null}, "ground_state": {"method": "r²SCAN", "program": "dft", "energy_above_hull_meV_per_atom": 293, "magnetic_order": "ferromagnetic", "kind_of_order_is_decided_in_this_method": false}, "notes_on_the_results": {"notes": ["The conductivity isn't settled, since at 600 K the calculated widths of its phonons are on average 65.6% of their frequencies, counting none as over 100%, and we trust this perturbation theory only up to 8%. Without four-phonon scattering, whose calculated rates are unsure once they are so high, the mean width would be 8.4%. The fitted force constants give no imaginary phonon.", "The solution itself came to 1.43 W/(m K), as a mean over directions. That and the figures below may be far off, and count as no values. In our tests, crystals that were too anharmonic mostly came out at 0.4 to 0.9 times their measured conductivities, but CuI at 4 times. The force constants were fitted to the forces in 100 randomly displaced supercells, with Born charges found by perturbation theory with PBEsol+U, on the crystal as relaxed in that, with a U of 3.32 eV on Co.", "By direction, the solution came to 1.56 W/(m K) in the plane of a and b, and 1.16 along c.", "The heat capacity is 1.78 MJ/(m³ K). In displacements as large as classical thermal motion's, the cubic forces are 24% of the harmonic ones. The strongest bonds set that figure, which says little of a loosely held atom. Over all the modes, most of which carry little heat, the phonons' widths are on average 65.6% of their frequencies, and would be 8.4% without four-phonon scattering. Four-phonon collisions make 85% of the scattering of those that carry the heat.", "Half of the heat is carried by phonons below 23 cm⁻¹, and nine tenths below 72, in a spectrum that reaches 2192 and whose widest gap runs from 836 to 2157. Half is carried by free paths of over 0.55 nm, in modes that hold 1.0% of the heat capacity. Half is carried by phonons that are faster than 1.1 km/s, and half by those that live longer than 0.46 ps. These medians follow whichever modes still carry the heat, so more scattering can raise them.", "By frequency, in steps of 20 cm⁻¹ from zero, the shares of the heat are 37, 41, 11, 2, 0, 1, 1, 0 and 2%, with 5% above 180. By branch, counted from the lowest at each wavevector, the first 6 carry 18, 23, 30, 11, 5 and 3%, and the other 36 together 11%.", "These are the 8 modes with the largest shares of the heat on this mesh of 550 wavevectors, each with its number of equivalent wavevectors, its frequency, speed and lifetime, and their joint share: branch 3 at q = (1/5, 0, 0), ×4, 18 cm⁻¹, 2.8 km/s, 1.0 ps, 6.1%; branch 2 at q = (1/5, 0, 0), ×4, 8 cm⁻¹, 1.3 km/s, 3.2 ps, 4.1%; branch 3 at q = (1/5, 1/5, 0), ×4, 22 cm⁻¹, 2.4 km/s, 0.96 ps, 3.6%; branch 3 at q = (1/5, 0, 1/11), ×8, 21 cm⁻¹, 2.2 km/s, 0.41 ps, 2.9%; branch 1 at q = (1/5, 0, 0), ×4, 6 cm⁻¹, 1.1 km/s, 3.2 ps, 2.8%; branch 2 at q = (1/5, 0, 1/11), ×8, 11 cm⁻¹, 1.2 km/s, 1.4 ps, 2.7%; branch 1 at q = (1/5, 0, 1/11), ×8, 9 cm⁻¹, 1.0 km/s, 1.7 ps, 2.4%; branch 2 at q = (1/5, 1/5, 1/11), ×8, 18 cm⁻¹, 1.6 km/s, 0.65 ps, 2.0%. The modes nearest Γ also stand for the longer waves that the mesh misses, so their shares, and those of the lowest frequencies, depend on the mesh. The four-phonon rates are sampled at random, so the lifetime and share of a mode that is scattered mostly that way can be far off.", "It would be 14% higher without four-phonon scattering, the same with one isotope of each element, and the same by relaxation times. Tunnelling between modes gives 98% of it, or 1.4 W/(m K), which is left out of the shares of the heat above. In grains of 100 nm, whose walls scatter every phonon, it is 1.43 W/(m K), or 100% as much. That includes 1.4 W/(m K) of tunnelling, which was calculated again with the walls' scattering added to the modes' widths. Of the heat in those grains, tunnelling aside, half is carried below 24 cm⁻¹ and nine tenths below 73, and the lowest three branches carry 71%. With tunnelling, the conductivity within such a grain is 1.56 W/(m K) along a, 1.56 along b and 1.16 along c. Tunnelling isn't calculated again for the mean values without four-phonon scattering and with one isotope of each element, but is held at 1.4 W/(m K).", "By the fitted force constants, the lowest optical mode at Γ is 31 cm⁻¹, moving the atoms mostly along c, with 51% of its kinetic energy on Hg, 16% on Co, 14% on S and 13% on N; and the lowest mode of the waves that double the cell, at q = (1/2, 1/2, 0), is 18 cm⁻¹, moving the atoms mostly along c, with 83% of its kinetic energy on Hg and 14% on S. Under 40 cm⁻¹ the fit can be off by tens of cm⁻¹, and can hide a weak instability. A mode can be low because its atoms are heavy, so these shares needn't show which atom is held most loosely.", "At 600 K its phonons are strongly damped. Heat then also shifts their frequencies, which is left out, and can change the value by a third or more. The widths and the four-phonon share may be too high, and the conductivity too low, since the crystal has stiff bonds, with phonons up to 2192 cm⁻¹, and where such bonds swing, as in a molecular ion, this method can overstate four-phonon scattering.", "A separate calculation of its harmonic spectrum, by frozen waves, found no imaginary mode at its own wavevectors.", "The remaining notes are on the crystal's structure and ground state.", "The magnetic order is undecided, since the lowest states are too close to rank with confidence.", "The gap depends on the order: in r²SCAN and on the same k-points, another state, with opposed spins and no net moment, has a gap that is 0.13 eV wider.", "Without a U, the gap in r²SCAN of a compound with moments on an open d shell can be several times too narrow."]}, "run_times": {"this_property": ["Drawing of randomly displaced supercells: 2 s on 4 vCPUs (AMD EPYC).", "r²SCAN single point, 104 runs (spin-polarised): from 13 s (70 atoms, 4 k-points) to 2.8 min (70 atoms, 18 k-points) on 16 vCPUs, summing to 59 min.", "PBEsol+U single point, 5 runs (14 atoms, spin-polarised): from 10 s (45 k-points) to 55 s (160 k-points) on 4 vCPUs (Intel Xeon), summing to 1.8 min.", "PBEsol+U search for the lowest filling of the orbitals, 2 runs (14 atoms, spin-polarised, light settings): 14 s (3×3×3 k-mesh) and 23 s (24 k-points) on 4 vCPUs (Intel Xeon).", "PBEsol+U relaxation (14 atoms, 45 k-points, spin-polarised, 8 steps): 46 s on 4 vCPUs (Intel Xeon).", "PBEsol+U single point with band energies, 3 runs (14 atoms, 160 k-points, spin-polarised): from 17 s (bands at 30 k-points) to 20 s (bands at 45 k-points) on 16 vCPUs (Intel Xeon), summing to 55 s.", "PBEsol+U DFPT permittivity and Born charges with their ground state (14 atoms, 48 k-points, further k-points of its own for the field's response, spin-polarised): 63 s on 16 vCPUs (Intel Xeon).", "phono3py and FourPhonon, phonon Boltzmann transport with three-phonon scattering and randomly sampled four-phonon processes, after a fit of force constants to given forces (14 atoms, 550 three-phonon q-points): 4.2 min on 16 vCPUs (AMD EPYC).", "Together these used 17 vCPU-hours."]}}